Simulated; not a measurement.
{"formula": "MnGa2MoO6", "space_group": "C2/c", "property": "magnetocrystalline anisotropy and orbital moments", "method": {"name": "r²SCAN with spin–orbit coupling, in the projected form, by second variation, and then self-consistently", "program": "dft", "known_error": "Our tests hardly cover such a crystal, and so don't give its error. r²SCAN has no unique form for spins that can tilt. On 60 random magnets with small cells, in the DFT code but with older PAW data and coarser k-meshes, the spin–orbit part in its multicollinear form, which we trust less, differed from the projected form's by a median of 21%, and had the other sign for 6."}, "notes": ["These values belong to the calculated collinear order, which may well not be the real one, and another order would have others.", "In the calculated order, spins are opposed in all of the Mn–Mn pairs at 3.09 Å and in all of the Mn–Mo pairs at 3.16 Å. The real crystal's pattern can be another.", "With 4d and 5d ions we have set three insulators against measurements, whose sizes are uncertain by a factor of two or three. For SrRu₂O₆ and NaOsO₃ r²SCAN gave the measured easy axis, but a smaller size, by up to about five times, or fifteen with canting left out. For (NH₄)₂ReF₆, with rubidium standing in for its ammonium, it gave about twice the size that a powder's susceptibility suggests, and the other sign.", "The anisotropy is for 0 K, and includes the dipolar energy. We haven't tested the orbital moments against measurements.", "An element's sites are numbered as they come in the structure.", "The remaining notes are on the crystal's structure and ground state.", "The gap in r²SCAN+U may be too narrow, but a U on Mo or W can also open a gap in a crystal that is really a metal.", "r²SCAN+U can choose the wrong magnetic order, or give one to a crystal that really has none."], "caution": "Some of these results are doubtful; see the notes after them.", "structure": {"cell": {"a": 9.718, "b": 9.221, "c": 5.307, "beta": 99.38}, "sites": [["Mn", "4e", 0, 0.086, 0.25], ["Ga", "8f", 0.1902, 0.407, 0.3017], ["Mo", "4e", 0, 0.7288, 0.25], ["O", "8f", 0.1081, 0.2613, 0.0984], ["O", "8f", 0.118, 0.1021, 0.6354], ["O", "8f", 0.1359, 0.4219, 0.623]], "relaxed_in": "r²SCAN+U (U = 1.7 eV on Mn and 2.7 eV on Mo)", "starting_structure": "a calculated one from the Alexandria database"}, "values": {"anisotropy_constant_MJ_per_m3": 0.58, "anisotropy_energy_meV_per_magnetic_atom": 0.21, "easy_axis": "[0.29 0 1]", "hard_axis": "[4 0 −3]", "direction_is_clear_of_the_known_error": null, "orbital_moments_μB": {"spins along [0.29 0 1]": {"Mo": -0.124, "O1": 0.008, "O2": 0.003, "O3": 0.002}, "spins along b": {"Mo": -0.072, "O1": 0.0, "O2": -0.001, "O3": 0.0}}}, "ground_state": {"method": "r²SCAN+U", "program": "dft", "energy_above_hull_meV_per_atom": 56, "magnetic_order": "antiferromagnetic"}, "notes_on_the_results": {"notes": ["These values may be far off, even in sign, since it is an insulator whose Mo has 2 of one spin's d orbitals, and none of the other's, over 80% full.", "Spin–orbit coupling is added to the collinear state by second variation, and then self-consistently. In r²SCAN the spin moments within atomic spheres are Mn ±4.18, Mo ±1.06 μB. This calculation leaves out the U, so its moments and gap differ from the ground state's. The magnetic atoms are taken to be those of Mn and Mo. Without spin–orbit coupling, and on a rough k-mesh, the gap is about 0.5 eV. With the coupling, the narrowest in the self-consistent runs is 0.51 eV.", "The easiest direction comes out as [0.29 0 1]. Spins along b cost 0.212 meV per magnetic atom more, and along [4 0 −3], the hardest, 1.178. The barrier between the first two is K = 0.58 MJ/m³, to within about 0.01 from the k-points and their smearing. In our tests on insulators semilocal functionals have missed by as much as this K, so which direction is easiest is in some doubt.", "In meV per magnetic atom, the energy along b less that along [0.29 0 1] is made of +0.260 from spin–orbit coupling in second variation, −0.003 from making it self-consistent and −0.045 from the dipolar fields between the atoms (without a sample's shape). Half the change in each element's spin–orbit energy is Mn +0.004, Ga +0.000, Mo +0.233, O +0.016. That splits what two elements cause together equally between them, and would add up to the first part if second order were exact.", "Orbital moments are means over a site's atoms, projected on orthogonalised (Löwdin) atomic orbitals, in second variation, and positive where parallel to the atom's spin.", "The dipolar part is summed over the spin density of the run without spin–orbit coupling. It leaves out each atom's field on itself, taking an atom to be all the points that lie nearest to it. With touching spheres as the atoms, it would be −0.046 meV per magnetic atom, in place of −0.045.", "In its projected form, r²SCAN sees the spin density only along the direction that is being tested, so a tilt of the spins away from that direction has no exchange field.", "The finest k-mesh has 600 points, with a smearing of 0.05 eV. The directions are compared by their free energies at that smearing. The PAW data and the cutoff, of 594 eV, are the defaults of the DFT code.", "The remaining notes are on the crystal's structure and ground state.", "In rougher runs, whose k-points may differ, another magnetic order lies only 1.7 meV per Mn or Mo atom above the one that is given, and has a gap in r²SCAN+U that is about 0.4 eV narrower."]}, "run_times": {"this_property": ["r²SCAN single point, 2 runs (20 atoms, spin-polarised): 21 s (75 k-points) and 23 s (54 k-points) on 16 vCPUs (Intel Xeon).", "NumPy and SciPy, dipolar sum over the spin density: 9 s on 16 vCPUs (Intel Xeon).", "r²SCAN single point with force-theorem magnetic anisotropy, continued from the converged state (20 atoms, 75 k-points, 600-point k-mesh for the non-self-consistent bands, spin-polarised): 2.9 min on 16 vCPUs (Intel Xeon).", "r²SCAN+SOC single point, 4 runs (20 atoms, 600 k-points, non-collinear): 4.2 to 6.3 min each on 16 vCPUs (Intel Xeon), summing to 22 min.", "Together these used 6.9 vCPU-hours."]}}